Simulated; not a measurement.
{"material": "I4/mmm Mn₃Ga(112) on P4₂/n Ag₄SiO₄(110)", "family": "metals on semiconductors and insulators", "design": {"substrate": "Ag4SiO4", "film": "Mn3Ga", "fit": 1}, "method": "One abrupt interface between two stoichiometric slabs in vacuum, at 0 K, with the film strained to the substrate. Indices are on the axes of each space group's standard setting. Each crystal was relaxed beforehand in r²SCAN+rVV10 in VASP. The learned potential PET-MAD ranked its faces and endings, and with D3 chose the arrangement, and but for magnetic metals and some other magnets set the film's thinning and inner displacements and each slab's far face, which DFT holds as they are. r²SCAN+rVV10 in our DFT code (PAW, 480 eV, dipole correction) relaxed up to 6 Å on each side of the interface, and the same atoms of each slab alone, for up to three pairs of endings. The values are those of the pair with the highest work of separation less the cost of its two cuts, which is the potential's less what the bare slabs gain in DFT. Band edges are those of the unstrained bulk crystals in HSE06, plus any spin–orbit shift from r²SCAN in VASP, lined up by the atoms' potentials in each slab's middle, and followed to the interface along any field there.", "check_against_measurements": {"summary": "The barriers were compared with published measurements on 249 pairs, whatever face was measured and with a pair's two barriers related by its measured gap, and were 0.45 eV off for electrons and 0.53 for holes (root mean square), with the largest misses on wide gaps. Their differences between two substrates under one metal beat predicting none, though for electrons only narrowly without the gaps of over 5 eV, but those between two metals on one substrate didn't: they were 0.44 eV off against 0.38, though 70% of those measured at 0.2 eV or more had the right sign. The works were compared with those of 62 pairs, mostly from liquid drops on ceramics or glass and then raised by 28% (the median by which the solid metals' calculated surface energies exceed their liquids' measured surface tensions), and were 0.76 J/m² too high on average, most of all on nitrides, SiC and diamond, and their differences were worse than predicting none (1.04 against 0.54 J/m²). The dipole is unchecked. Where two metals' barriers were calculated to differ by 0.65 eV or more, the measured difference was typically a third of that, so a ranking of metals is the calculation's, and may not hold in real contacts. The 25 electron barriers that were calculated at 0.6 eV or less, with 1.5 eV or more for holes, were 0.5 eV too low on average. About a fifth of the library was added after this comparison: most of its magnets, ordered alloys and semimetals, every crystal of over 24 atoms, and those with Pr, Nd or a noble gas. Eleven electron barriers with those metals, seven of them Cr's, were then 0.77 eV off, or 0.43 without Cr on BN, which was 2.2 eV too low. Three more were stopped unfinished.", "properties": {"electron barrier": {"bar": "missed, with an error in a change of substrate of 0.63 eV, against a bar of 0.40 and 1.31 for predicting no change", "least_change_taken_as_resolved": "0.65 eV"}, "hole barrier": {"bar": "missed, with an error in a change of substrate of 0.80 eV, against a bar of 0.40 and 1.71 for predicting no change", "least_change_taken_as_resolved": "0.8 eV"}}, "failed": {"a barrier's change between two metals on one substrate": "an error of 0.44 eV, against a bar of 0.40 and 0.38 for predicting no change", "work of separation": "an error in a change of 1.04 J/m², against a bar of 0.45 and 0.54 for predicting no change"}}, "known_limit": "Against measurements of liquid metals on crystals with a gap, this method's works of separation did worse than predicting no change. They are those of ideal, clean faces, and can be many times the measured ones, above all on diamond, SiC and nitrides.", "warnings": ["r²SCAN often makes a magnetic metal's moments too large, as it may Mn₃Ga's.", "Nothing tests how far the two crystals would react in time, or whether this interface could be grown. Other faces, endings or oxygen contents can give very different values."], "caution": "Some of these results are doubtful; see the notes after them.", "substrate": {"formula": "Ag4SiO4", "space_group": "P4_2/n", "lattice_lengths_A": [7.396, 7.396, 4.676], "face": "(110)", "cells_in_the_ending": 1, "outer_planes_before_relaxing": "Ag₂, Ag₂O₂ at 1.1 Å, O₂ at 1.7 Å, Si₂ at 2.3 Å", "on_the_relaxed_bare_face": "each element's outermost atom lies at a depth of 0.0 Å for Ag, 0.4 Å for O and 1.7 Å for Si", "hse06_gap_eV": 1.8, "r2scan_rvv10_gap_without_spin_orbit_coupling_eV": 0.93, "spin_orbit_coupling_included": true, "bare_ionisation_energy_eV": 5.4, "bare_electron_affinity_eV": 3.6}, "film": {"formula": "Mn3Ga", "space_group": "I4/mmm", "lattice_lengths_A": [3.802, 3.802, 7.279], "face": "(112)", "cells_in_the_ending": 1, "outer_planes_before_relaxing": "Mn₃Ga, Mn₃Ga at 2.2 Å", "on_the_relaxed_bare_face": "each element's outermost atom lies at a depth of 0.0 Å for Ga and 0.0 Å for Mn", "note": "The lattice lengths are the unstrained crystal's, and the bare levels the strained film's.", "bare_work_function_eV": 4.65}, "fit": "2 cells of Mn₃Ga(112) on 1 of Ag₄SiO₄(110), with [11-1] along [001], in 48.9 Å² and 138 atoms; the film is strained by +3.3% and −2.8% in the plane and −0.3% along its normal", "values": {"electron_barrier_eV": 0.42, "hole_barrier_eV": 1.37, "work_of_separation_J_per_m2": 2.45, "shortest_distance_across_A": 1.97, "interface_dipole_eV": 0.62}, "standard_errors": {}, "definitions": {"electron_barrier_eV": "The substrate's conduction edge less the Fermi level.", "hole_barrier_eV": "The Fermi level less the substrate's valence edge.", "work_of_separation_J_per_m2": "The energy to part the interface into two relaxed slabs, with the film still strained.", "shortest_distance_across_A": "The shortest distance between an atom of the substrate and one of the film.", "interface_dipole_eV": "How far joining raises the film's levels against the substrate's, from where a common vacuum level puts them."}, "search": ["the learned potential PET-MAD, with D3's dispersion, relaxed 32 placings, and has a work of separation of 3.79 J/m² for this one", "Ag₄SiO₄ ends, before relaxing and in one cell of its face, in Ag₂, Ag₂O₂ at 1.1 Å, O₂ at 1.7 Å, Si₂ at 2.3 Å", "Mn₃Ga ends, before relaxing and in one cell of its face, in Mn₃Ga, Mn₃Ga at 2.2 Å", "the potential has no spin, and was given V in place of Mn", "in the search, magnetic Mn₃Ga kept its bulk's structure throughout"], "other_endings": [], "bonding": "shortest distance across 1.97 Å (Mn–O, the film's atom first); contacts within 1.17 times their covalent radii and 0.7 Å of both atoms' shortest: Mn–O 12.3 per nm² at 1.97–2.13 Å, Mn–Ag 8.2 per nm² at 2.58–2.63 Å, Ga–Ag 8.2 per nm² at 2.59–2.68 Å", "magnetism": ["bulk Mn₃Ga is ferrimagnetic, with 3.7 µB on Mn (opposed) and 2.9 µB on Mn and 2.0 µB for each formula unit, which came lowest from 10 collinear starts in VASP's r²SCAN before it was relaxed, by 82 meV for each magnetic atom; longer and non-collinear orders weren't tried, and the real crystal's may differ", "in our DFT code's spheres, which differ from VASP's, its magnetic atoms nearest the interface have 3.3 to 3.4 µB on Mn, against 3.8 µB on Mn at the bare face; inside the slab they have 2.9 to 3.6 µB on Mn", "with spins started as in the bulk, the joined cell has 31.7 µB, and its parts 33.7"], "moments_of_the_structures_atoms_bohr_magnetons": [0.0, 0.0, -0.0, -0.0, -0.0, -0.0, -0.0, -0.0, -0.0, -0.0, -0.0, -0.0, -0.0, -0.0, -0.0, -0.0, -0.0, -0.0, -0.0, -0.0, -0.0, -0.0, -0.0, -0.0, -0.0, -0.0, -0.0, -0.0, -0.0, -0.0, -0.0, -0.0, -0.0, -0.0, -0.0, -0.0, -0.0, -0.0, -0.0, -0.0, -0.0, -0.0, -0.0, -0.0, -0.0, -0.0, -0.0, -0.0, -0.0, -0.0, -0.0, -0.0, -0.0, -0.0, -0.0, -0.0, -0.0, -0.0, -0.0, -0.0, 0.0, -0.0, -0.0, -0.0, 0.0, 0.0, 0.0, 0.0, 0.0, 0.0, -0.0, -0.0, 0.0, 0.0, 0.0, 0.0, -0.0, 0.0, -0.0, -0.0, 0.0, 0.0, -0.01, -0.0, 0.02, 0.02, 0.01, 0.0, 0.01, 0.02, -3.79, 3.75, 3.75, -0.07, -3.58, 2.95, 2.95, -0.09, -3.6, 2.94, 2.95, -0.09, -3.62, 2.91, 2.93, -0.09, -3.62, 3.03, 2.8, -0.11, -3.27, 3.32, 3.34, -0.05, -3.79, 3.75, 3.75, -0.07, -3.58, 2.95, 2.95, -0.09, -3.6, 2.95, 2.94, -0.09, -3.59, 2.95, 2.9, -0.09, -3.62, 2.81, 3.02, -0.08, -3.39, 3.35, 3.35, -0.05], "structure": {"cell_A": [[4.676, 0.0, 0.0], [0.0, 10.46, 0.0], [0.0, 0.0, 50.4]], "symbols": "Ag Ag O O Ag Ag O O Si Si O O Ag Ag O O Ag Ag Ag Ag O O Ag Ag O O Si Si O O Ag Ag O O Ag Ag Ag Ag O O Ag Ag O O Si Si O O Ag Ag O O Ag Ag Ag Ag O O Ag Ag O O Si Si O O Ag Ag O O Ag Ag Ag Ag O O Ag Ag O O Si Si O O Ag Ag O O Ag Ag Mn Mn Mn Ga Mn Mn Mn Ga Mn Mn Mn Ga Mn Mn Mn Ga Mn Mn Mn Ga Mn Mn Mn Ga Mn Mn Mn Ga Mn Mn Mn Ga Mn Mn Mn Ga Mn Mn Mn Ga Mn Mn Mn Ga Mn Mn Mn Ga", "substrate_atoms": 90, "positions_from_the_learned_potential_A": [[0.22, 3.99, 6.88], [2.11, 9.22, 6.89], [0.81, 0.5, 7.32], [1.52, 5.73, 7.32], [2.04, 2.11, 7.72], [0.29, 7.34, 7.72], [3.14, 3.82, 8.13], [3.87, 9.05, 8.14], [0.03, 10.37, 8.63], [2.31, 5.14, 8.62], [3.75, 1.11, 9.19], [3.26, 6.34, 9.19], [0.15, 2.89, 9.84], [2.18, 8.11, 9.85], [1.36, 4.66, 9.88], [0.98, 9.89, 9.88], [2.57, 1.06, 10.94], [4.45, 6.29, 10.93], [4.48, 9.32, 11.61], [2.53, 4.1, 11.61], [0.93, 5.77, 12.65], [1.41, 0.54, 12.65], [2.14, 7.5, 12.75], [0.2, 2.27, 12.75], [3.26, 9.22, 13.34], [3.75, 3.99, 13.34], [0.0, 5.23, 13.88], [2.34, 0.0, 13.88], [3.75, 6.47, 14.42], [3.26, 1.24, 14.42], [0.2, 8.19, 15.02], [2.14, 2.96, 15.02], [1.41, 9.92, 15.12], [0.93, 4.69, 15.12], [2.53, 6.36, 16.15], [4.48, 1.13, 16.15], [4.48, 4.1, 16.84], [2.53, 9.32, 16.84], [0.93, 0.54, 17.88], [1.41, 5.77, 17.88], [2.14, 2.27, 17.98], [0.2, 7.5, 17.98], [3.26, 3.99, 18.57], [3.75, 9.22, 18.57], [0.0, 0.0, 19.11], [2.34, 5.23, 19.11], [3.75, 1.24, 19.65], [3.26, 6.47, 19.65], [0.2, 2.96, 20.25], [2.14, 8.19, 20.25], [1.41, 4.69, 20.35], [0.93, 9.92, 20.35], [2.53, 1.13, 21.38], [4.48, 6.36, 21.38], [4.48, 9.32, 22.07], [2.53, 4.1, 22.07], [0.93, 5.77, 23.11], [1.41, 0.54, 23.11], [2.14, 7.5, 23.21], [0.2, 2.27, 23.21], [3.26, 9.22, 23.8], [3.75, 3.99, 23.8], [0.0, 5.23, 24.34], [2.34, 0.0, 24.34], [3.75, 6.47, 24.88], [3.26, 1.24, 24.88], [0.2, 8.19, 25.48], [2.14, 2.96, 25.48], [1.41, 9.92, 25.58], [0.93, 4.69, 25.58], [2.26, 6.39, 26.5], [4.17, 1.01, 26.81], [4.26, 4.0, 27.25], [2.68, 9.05, 27.32], [1.93, 10.18, 29.25], [0.62, 4.96, 29.28], [1.7, 2.07, 28.01], [0.0, 6.86, 27.82], [2.93, 3.68, 29.04], [4.32, 8.81, 29.1], [0.36, 10.15, 29.63], [2.19, 5.0, 29.63], [4.39, 1.07, 29.03], [2.78, 6.41, 29.11], [0.09, 3.08, 30.51], [2.49, 8.31, 30.53], [2.21, 4.95, 31.38], [0.36, 10.19, 31.39], [2.6, 1.48, 30.57], [0.03, 6.79, 30.6], [0.06, 2.35, 43.52], [2.4, 3.65, 43.52], [2.4, 1.04, 43.52], [0.06, 4.96, 43.52], [1.71, 4.96, 41.37], [4.05, 1.04, 41.37], [4.05, 3.65, 41.37], [1.71, 2.35, 41.37], [3.36, 2.35, 39.21], [1.02, 3.65, 39.21], [1.02, 1.04, 39.21], [3.36, 4.96, 39.21], [0.34, 4.96, 37.06], [2.67, 1.04, 37.06], [2.67, 3.65, 37.06], [0.34, 2.35, 37.06], [1.99, 2.35, 34.9], [4.32, 3.65, 34.9], [4.32, 1.04, 34.9], [1.99, 4.96, 34.9], [3.64, 4.96, 32.75], [1.3, 1.04, 32.75], [1.3, 3.65, 32.75], [3.64, 2.35, 32.75], [0.06, 7.58, 43.52], [2.4, 8.88, 43.52], [2.4, 6.27, 43.52], [0.06, 10.19, 43.52], [1.71, 10.19, 41.37], [4.05, 6.27, 41.37], [4.05, 8.88, 41.37], [1.71, 7.58, 41.37], [3.36, 7.58, 39.21], [1.02, 8.88, 39.21], [1.02, 6.27, 39.21], [3.36, 10.19, 39.21], [0.34, 10.19, 37.06], [2.67, 6.27, 37.06], [2.67, 8.88, 37.06], [0.34, 7.58, 37.06], [1.99, 7.58, 34.9], [4.32, 8.88, 34.9], [4.32, 6.27, 34.9], [1.99, 10.19, 34.9], [3.64, 10.19, 32.75], [1.3, 6.27, 32.75], [1.3, 8.88, 32.75], [3.64, 7.58, 32.75]], "relaxed_positions_A": [[0.22, 3.99, 6.88], [2.11, 9.22, 6.89], [0.81, 0.5, 7.32], [1.52, 5.73, 7.32], [2.04, 2.11, 7.72], [0.29, 7.34, 7.72], [3.14, 3.82, 8.13], [3.87, 9.05, 8.14], [0.03, 10.37, 8.63], [2.31, 5.14, 8.62], [3.75, 1.11, 9.19], [3.26, 6.34, 9.19], [0.15, 2.89, 9.84], [2.18, 8.11, 9.85], [1.36, 4.66, 9.88], [0.98, 9.89, 9.88], [2.57, 1.06, 10.94], [4.45, 6.29, 10.93], [4.48, 9.32, 11.61], [2.53, 4.1, 11.61], [0.93, 5.77, 12.65], [1.41, 0.54, 12.65], [2.14, 7.5, 12.75], [0.2, 2.27, 12.75], [3.26, 9.22, 13.34], [3.75, 3.99, 13.34], [0.0, 5.23, 13.88], [2.34, 0.0, 13.88], [3.75, 6.47, 14.42], [3.26, 1.24, 14.42], [0.2, 8.19, 15.02], [2.14, 2.96, 15.02], [1.41, 9.92, 15.12], [0.93, 4.69, 15.12], [2.53, 6.36, 16.15], [4.48, 1.13, 16.15], [4.48, 4.1, 16.84], [2.53, 9.32, 16.84], [0.93, 0.54, 17.88], [1.41, 5.77, 17.88], [2.14, 2.27, 17.98], [0.2, 7.5, 17.98], [3.26, 3.99, 18.57], [3.75, 9.22, 18.57], [0.0, 0.0, 19.11], [2.34, 5.23, 19.11], [3.75, 1.24, 19.65], [3.26, 6.47, 19.65], [0.2, 2.96, 20.25], [2.14, 8.19, 20.25], [1.41, 4.69, 20.35], [0.93, 9.92, 20.35], [2.53, 1.13, 21.38], [4.48, 6.36, 21.38], [4.48, 9.32, 22.07], [2.53, 4.1, 22.07], [0.93, 5.77, 23.11], [1.41, 0.54, 23.11], [2.14, 7.5, 23.21], [0.2, 2.27, 23.21], [3.26, 9.22, 23.8], [3.75, 3.99, 23.8], [0.0, 5.23, 24.34], [2.34, 0.0, 24.34], [3.75, 6.47, 24.88], [3.26, 1.24, 24.88], [0.2, 8.19, 25.48], [2.14, 2.96, 25.48], [1.41, 9.92, 25.58], [0.93, 4.69, 25.58], [2.26, 6.37, 26.5], [4.17, 0.98, 26.8], [4.27, 4.0, 27.27], [2.64, 9.01, 27.34], [1.93, 10.21, 29.25], [0.59, 4.96, 29.31], [1.74, 2.03, 27.99], [0.02, 6.87, 27.85], [2.89, 3.67, 29.01], [4.32, 8.82, 29.08], [0.35, 10.17, 29.6], [2.18, 5.0, 29.6], [4.39, 1.09, 28.99], [2.76, 6.42, 29.1], [0.06, 3.06, 30.5], [2.48, 8.32, 30.54], [2.27, 4.95, 31.32], [0.28, 10.21, 31.31], [2.57, 1.49, 30.62], [0.04, 6.83, 30.63], [0.12, 2.35, 43.58], [2.45, 3.65, 43.58], [2.45, 1.04, 43.58], [0.12, 4.96, 43.58], [1.77, 4.96, 41.42], [4.11, 1.04, 41.42], [4.11, 3.65, 41.42], [1.77, 2.35, 41.42], [3.42, 2.35, 39.27], [1.08, 3.65, 39.27], [1.08, 1.04, 39.27], [3.42, 4.96, 39.27], [0.37, 4.96, 37.1], [2.71, 1.04, 37.1], [2.71, 3.66, 37.1], [0.36, 2.34, 37.1], [1.98, 2.33, 34.93], [4.33, 3.66, 34.94], [4.31, 1.03, 34.96], [2.01, 4.95, 34.94], [3.73, 4.96, 32.65], [1.15, 1.04, 32.74], [1.38, 3.65, 32.7], [3.63, 2.35, 32.83], [0.12, 7.58, 43.58], [2.45, 8.88, 43.58], [2.45, 6.27, 43.58], [0.12, 10.19, 43.58], [1.77, 10.19, 41.42], [4.11, 6.27, 41.42], [4.11, 8.88, 41.42], [1.77, 7.58, 41.42], [3.42, 7.58, 39.27], [1.08, 8.88, 39.27], [1.08, 6.27, 39.27], [3.42, 10.19, 39.27], [0.37, 10.19, 37.11], [2.7, 6.26, 37.11], [2.7, 8.89, 37.1], [0.36, 7.58, 37.11], [1.97, 7.59, 34.94], [4.31, 8.9, 34.96], [4.33, 6.26, 34.95], [1.97, 10.19, 34.94], [3.51, 10.19, 32.7], [1.4, 6.25, 32.75], [1.16, 8.88, 32.72], [3.6, 7.59, 32.85]], "largest_force_eV_per_A": 0.067}, "notes_on_the_results": {"warnings": ["The joined cell has rearranged, moving an atom of O in Ag₄SiO₄ by 1.6 Å, and another search could end elsewhere.", "The calculated cell of Ag₄SiO₄ differs in shape from its measured one by over 5%, so the fit and the strains may not be the real crystal's."]}, "run_times": ["structure search with the learned potential PET-MAD and D3 (138 atoms): 430 s on 16 vCPUs (AMD EPYC).", "r²SCAN+rVV10 potentials and edges of a bulk crystal in our DFT code (18 atoms): 8 s on 16 vCPUs (AMD EPYC).", "HSE06 band edges of a bulk crystal in our DFT code (18 atoms): 10 s on 16 vCPUs (AMD EPYC).", "r²SCAN+rVV10 relaxation of a slab in our DFT code, 3 runs (48 to 138 atoms): 122 to 2,047 s each on 16 vCPUs (AMD EPYC).", "r²SCAN+rVV10 single point of a slab in our DFT code (138 atoms): 820 s on 60 vCPUs (AMD EPYC).", "r²SCAN+rVV10 single point of a slab in our DFT code, 2 runs (48 to 90 atoms): 145 to 148 s each on 16 vCPUs (AMD EPYC)."]}